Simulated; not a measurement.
{"series": "ZrO2 with 2 Nd on cation sites and 1 anion vacancy, in a cell of 32 formula units, as a (001) film", "what_changes": "the strain", "about": "These values are gathered from the members' own records, and the series may have further members that aren't given here. A pair of members is compared in the methods that have both. The methods disagree on it if two put it in opposite orders, each by more than any stated margin, and it's otherwise too close to tell if one is within that margin. Signs are counted likewise. A percentage is null where the mean size is within the margin. Agreement between methods doesn't show that they're right.", "quantities": [{"quantity": "the monoclinic (P2₁/c) phase's energy over that of the polar phase in the film's named orientation, in meV per formula unit", "methods_and_checks": ["DFT, from structures that the learned potential PET-MAD proposed. Each semilocal functional has its own relaxations, and any other method is a single point on those of r²SCAN+rVV10. A film is a bulk cell, strained from its own composition's stress-free polar phase. This phase takes its lowest orientation on that plane in r²SCAN+rVV10, while the polar one that it's set against isn't turned. The other methods mostly keep that orientation, which needn't be their lowest. The nearest checks against measurements follow, for r²SCAN+rVV10. The tetragonal phase's energy over the monoclinic's at 0 K, against the heats of that change in hot HfO2 and ZrO2: 28% too high on 2 values (mark 30%); the change is 98% off. This missed our marks. Whether the dopants with which one lab found a high remanent polarisation (Y, La, Sr, Ba, Nd, Sm and Er) favour polar over monoclinic HfO2, at 6.25%, more than those with a low one (Al, Ga, In, Mg, Co and Ni): 42 of 42 pairs go the right way. This met our marks. The order within either group wasn't tested. Which way HfO2's phases move with more Y, Sr, Ba, Mg or Ce, against experiment: 5 of 6 go the right way. This met our marks. The wrong one is Mg's."], "members": [{"member": "-2%", "r²SCAN+rVV10": -4.7, "r²SCAN": -17.9, "PBEsol": -19.0, "LDA": -5.5, "HSE06": -24.8}, {"member": "0%", "r²SCAN+rVV10": -10.1, "r²SCAN": -22.4, "PBEsol": -26.5, "LDA": -14.6, "HSE06": -31.5}, {"member": "2%", "r²SCAN+rVV10": -39.7, "r²SCAN": -55.7, "PBEsol": -58.3, "LDA": -46.6, "HSE06": -73.1}], "agreement": {"margin": 2.0, "all methods": {"on_each_member's_sign": {"agree": 3, "disagree": 0}, "on_each_pair's_order": {"agree": 3, "disagree": 0}}, "r²SCAN against r²SCAN+rVV10": {"on_each_member's_sign": {"agree": 3, "disagree": 0}, "on_each_pair's_order": {"agree": 3, "disagree": 0}, "mean_difference": -13.8, "mean_absolute_difference_as_percent_of_the_mean_size": 76.1, "mean_absolute_difference_in_changes_between_members_as_percent_of_their_mean_size": 10.6}, "PBEsol against r²SCAN+rVV10": {"on_each_member's_sign": {"agree": 3, "disagree": 0}, "on_each_pair's_order": {"agree": 3, "disagree": 0}, "mean_difference": -16.4, "mean_absolute_difference_as_percent_of_the_mean_size": 90.5, "mean_absolute_difference_in_changes_between_members_as_percent_of_their_mean_size": 12.3}, "LDA against r²SCAN+rVV10": {"on_each_member's_sign": {"agree": 3, "disagree": 0}, "on_each_pair's_order": {"agree": 3, "disagree": 0}, "mean_difference": -4.07, "mean_absolute_difference_as_percent_of_the_mean_size": 22.4, "mean_absolute_difference_in_changes_between_members_as_percent_of_their_mean_size": 17.4}, "HSE06 against r²SCAN+rVV10": {"on_each_member's_sign": {"agree": 3, "disagree": 0}, "on_each_pair's_order": {"agree": 3, "disagree": 0}, "mean_difference": -25.0, "mean_absolute_difference_as_percent_of_the_mean_size": 137.4, "mean_absolute_difference_in_changes_between_members_as_percent_of_their_mean_size": 38.0}}}, {"quantity": "the tetragonal (P4₂/nmc) phase's energy over that of the polar phase in the film's named orientation, in meV per formula unit", "methods_and_checks": ["DFT, from structures that the learned potential PET-MAD proposed. Each semilocal functional has its own relaxations, and any other method is a single point on those of r²SCAN+rVV10. A film is a bulk cell, strained from its own composition's stress-free polar phase. This phase takes its lowest orientation on that plane in r²SCAN+rVV10, while the polar one that it's set against isn't turned. The other methods mostly keep that orientation, which needn't be their lowest. The nearest checks against measurements follow, for r²SCAN+rVV10. The tetragonal phase's energy over the monoclinic's at 0 K, against the heats of that change in hot HfO2 and ZrO2: 28% too high on 2 values (mark 30%); the change is 98% off. This missed our marks. Whether the dopants with which one lab found a high remanent polarisation (Y, La, Sr, Ba, Nd, Sm and Er) favour polar over monoclinic HfO2, at 6.25%, more than those with a low one (Al, Ga, In, Mg, Co and Ni): 42 of 42 pairs go the right way. This met our marks. The order within either group wasn't tested. Which way HfO2's phases move with more Y, Sr, Ba, Mg or Ce, against experiment: 5 of 6 go the right way. This met our marks. The wrong one is Mg's."], "members": [{"member": "-2%", "r²SCAN+rVV10": -8.8, "r²SCAN": -3.0, "PBEsol": -11.8, "LDA": -33.2, "HSE06": -4.3}, {"member": "0%", "r²SCAN+rVV10": 8.2, "r²SCAN": 10.7, "PBEsol": 7.3, "LDA": -3.9, "HSE06": 11.4}, {"member": "2%", "note": "Its own record lists a doubt. The cell that is listed as tetragonal is so only on average. It has distorted with the cell's own period, and only 11% of the Hf and Zr that could have eight bonds keep them. An undistorted tetragonal phase would lie higher. In PBEsol, the tetragonal phase distorted past our own limits for counting it as that phase. In LDA, the tetragonal phase distorted past our own limits for counting it as that phase.", "r²SCAN+rVV10": 4.5, "r²SCAN": -2.4, "HSE06": -8.1}], "agreement": {"margin": 2.0, "all methods": {"on_each_member's_sign": {"agree": 1, "disagree": 2}, "on_each_pair's_order": {"agree": 2, "disagree": 1}}, "r²SCAN against r²SCAN+rVV10": {"on_each_member's_sign": {"agree": 2, "disagree": 1}, "on_each_pair's_order": {"agree": 2, "disagree": 0, "too_close_to_tell": 1}, "mean_difference": 0.467, "mean_absolute_difference_as_percent_of_the_mean_size": 70.7, "mean_absolute_difference_in_changes_between_members_as_percent_of_their_mean_size": 74.7}, "HSE06 against r²SCAN+rVV10": {"on_each_member's_sign": {"agree": 2, "disagree": 1}, "on_each_pair's_order": {"agree": 2, "disagree": 1}, "mean_difference": -1.63, "mean_absolute_difference_as_percent_of_the_mean_size": 94.4, "mean_absolute_difference_in_changes_between_members_as_percent_of_their_mean_size": 100.6}, "PBEsol against r²SCAN+rVV10": {"on_each_member's_sign": {"agree": 2, "disagree": 0}, "on_each_pair's_order": {"agree": 1, "disagree": 0}, "mean_difference": -1.95, "mean_absolute_difference_as_percent_of_the_mean_size": 22.9, "mean_absolute_difference_in_changes_between_members_as_percent_of_their_mean_size": 12.4}, "LDA against r²SCAN+rVV10": {"on_each_member's_sign": {"agree": 1, "disagree": 1}, "on_each_pair's_order": {"agree": 1, "disagree": 0}, "mean_difference": -18.2, "mean_absolute_difference_as_percent_of_the_mean_size": 214.7, "mean_absolute_difference_in_changes_between_members_as_percent_of_their_mean_size": 72.4}}}, {"quantity": "the best-oriented polar phase's energy over that of the polar phase in the film's named orientation, in meV per formula unit", "methods_and_checks": ["DFT, from structures that the learned potential PET-MAD proposed. Each semilocal functional has its own relaxations, and any other method is a single point on those of r²SCAN+rVV10. A film is a bulk cell, strained from its own composition's stress-free polar phase. This phase takes its lowest orientation on that plane in r²SCAN+rVV10, while the polar one that it's set against isn't turned. The other methods mostly keep that orientation, which needn't be their lowest. The nearest checks against measurements follow, for r²SCAN+rVV10. The tetragonal phase's energy over the monoclinic's at 0 K, against the heats of that change in hot HfO2 and ZrO2: 28% too high on 2 values (mark 30%); the change is 98% off. This missed our marks. Whether the dopants with which one lab found a high remanent polarisation (Y, La, Sr, Ba, Nd, Sm and Er) favour polar over monoclinic HfO2, at 6.25%, more than those with a low one (Al, Ga, In, Mg, Co and Ni): 42 of 42 pairs go the right way. This met our marks. The order within either group wasn't tested. Which way HfO2's phases move with more Y, Sr, Ba, Mg or Ce, against experiment: 5 of 6 go the right way. This met our marks. The wrong one is Mg's."], "members": [{"member": "-2%", "r²SCAN+rVV10": -23.0, "r²SCAN": -21.8, "PBEsol": -22.4, "LDA": -23.9, "HSE06": -21.1}, {"member": "0%", "r²SCAN+rVV10": 0.0, "r²SCAN": 0.0, "PBEsol": 0.0, "LDA": 0.0, "HSE06": 0.0}, {"member": "2%", "r²SCAN+rVV10": -13.7, "r²SCAN": -13.6, "PBEsol": -12.8, "LDA": -12.7, "HSE06": -14.2}], "agreement": {"margin": 2.0, "all methods": {"on_each_member's_sign": {"agree": 2, "disagree": 0, "too_close_to_tell": 1}, "on_each_pair's_order": {"agree": 3, "disagree": 0}}, "r²SCAN against r²SCAN+rVV10": {"on_each_member's_sign": {"agree": 2, "disagree": 0, "too_close_to_tell": 1}, "on_each_pair's_order": {"agree": 3, "disagree": 0}, "mean_difference": 0.433, "mean_absolute_difference_as_percent_of_the_mean_size": 3.5, "mean_absolute_difference_in_changes_between_members_as_percent_of_their_mean_size": 5.2}, "PBEsol against r²SCAN+rVV10": {"on_each_member's_sign": {"agree": 2, "disagree": 0, "too_close_to_tell": 1}, "on_each_pair's_order": {"agree": 3, "disagree": 0}, "mean_difference": 0.5, "mean_absolute_difference_as_percent_of_the_mean_size": 4.1, "mean_absolute_difference_in_changes_between_members_as_percent_of_their_mean_size": 3.9}, "LDA against r²SCAN+rVV10": {"on_each_member's_sign": {"agree": 2, "disagree": 0, "too_close_to_tell": 1}, "on_each_pair's_order": {"agree": 3, "disagree": 0}, "mean_difference": 0.0333, "mean_absolute_difference_as_percent_of_the_mean_size": 5.2, "mean_absolute_difference_in_changes_between_members_as_percent_of_their_mean_size": 8.3}, "HSE06 against r²SCAN+rVV10": {"on_each_member's_sign": {"agree": 2, "disagree": 0, "too_close_to_tell": 1}, "on_each_pair's_order": {"agree": 3, "disagree": 0}, "mean_difference": 0.467, "mean_absolute_difference_as_percent_of_the_mean_size": 6.5, "mean_absolute_difference_in_changes_between_members_as_percent_of_their_mean_size": 10.4}}}, {"quantity": "the polar phase's gap, in eV", "methods_and_checks": ["DFT, from structures that the learned potential PET-MAD proposed. Each semilocal functional has its own relaxations, and any other method is a single point on those of r²SCAN+rVV10. A film is a bulk cell, strained from its own composition's stress-free polar phase. The gap counts a defect's level. The nearest checks against measurements follow. The HSE06 gap, against a film of Hf0.5Zr0.5O2: 6% too high on 1 value (mark 10%). This met our marks."], "members": [{"member": "-2%", "r²SCAN+rVV10": 3.81, "r²SCAN": 3.85, "PBEsol": 3.35, "LDA": 3.33, "HSE06": 4.88}, {"member": "0%", "r²SCAN+rVV10": 3.75, "r²SCAN": 3.8, "PBEsol": 3.33, "LDA": 3.3, "HSE06": 4.82}, {"member": "2%", "r²SCAN+rVV10": 3.71, "r²SCAN": 3.78, "PBEsol": 3.31, "LDA": 3.27, "HSE06": 4.79}], "agreement": {"margin": 0.03, "all methods": {"on_each_member's_sign": {"agree": 3, "disagree": 0}, "on_each_pair's_order": {"agree": 1, "disagree": 0, "too_close_to_tell": 2}}, "r²SCAN against r²SCAN+rVV10": {"on_each_member's_sign": {"agree": 3, "disagree": 0}, "on_each_pair's_order": {"agree": 2, "disagree": 0, "too_close_to_tell": 1}, "mean_difference": 0.0533, "mean_absolute_difference_as_percent_of_the_mean_size": 1.4, "mean_absolute_difference_in_changes_between_members_as_percent_of_their_mean_size": 30.0}, "PBEsol against r²SCAN+rVV10": {"on_each_member's_sign": {"agree": 3, "disagree": 0}, "on_each_pair's_order": {"agree": 1, "disagree": 0, "too_close_to_tell": 2}, "mean_difference": -0.427, "mean_absolute_difference_as_percent_of_the_mean_size": 11.4, "mean_absolute_difference_in_changes_between_members_as_percent_of_their_mean_size": 60.0}, "LDA against r²SCAN+rVV10": {"on_each_member's_sign": {"agree": 3, "disagree": 0}, "on_each_pair's_order": {"agree": 1, "disagree": 0, "too_close_to_tell": 2}, "mean_difference": -0.457, "mean_absolute_difference_as_percent_of_the_mean_size": 12.2, "mean_absolute_difference_in_changes_between_members_as_percent_of_their_mean_size": 40.0}, "HSE06 against r²SCAN+rVV10": {"on_each_member's_sign": {"agree": 3, "disagree": 0}, "on_each_pair's_order": {"agree": 2, "disagree": 0, "too_close_to_tell": 1}, "mean_difference": 1.07, "mean_absolute_difference_as_percent_of_the_mean_size": 28.6, "mean_absolute_difference_in_changes_between_members_as_percent_of_their_mean_size": 10.0}}}, {"quantity": "the barrier to uniform reversal by the tetragonal structure, in meV per formula unit", "methods_and_checks": ["DFT, from structures that the learned potential PET-MAD proposed. Each semilocal functional has its own relaxations, and any other method is a single point on those of r²SCAN+rVV10. A film is a bulk cell, strained from its own composition's stress-free polar phase. A barrier is its top over the starting state, so it leaves out the larger climb from any lower structure on the way. Barriers have no measured values. The nearest checks against measurements follow, for r²SCAN+rVV10. The steepest slope of a uniform reversal's energy against its polarisation, on the route where it's least, against the coercive fields along c of (111) HfO2 films with Ce, Y or Zr: 7.7 times as large on 5 values (mark 50%). This missed our marks. Films switch by nuclei and moving walls."], "members": [{"member": "-2%", "note": "Its own record lists a doubt. In LDA, the reversed state of the route by the tetragonal structure relaxed to a structure nearer to the tetragonal phase.", "r²SCAN+rVV10": 41.1, "r²SCAN": 42.3, "PBEsol": 34.7, "HSE06": 37.2}, {"member": "0%", "r²SCAN": 37.8, "PBEsol": 36.7, "LDA": 33.4, "HSE06": 37.4}, {"member": "2%", "note": "Its own record lists a doubt. In r²SCAN the band by the tetragonal structure settled on another way than in r²SCAN+rVV10, so its top (30.3 meV per formula unit) isn't counted as this route's barrier. In PBEsol the band by the tetragonal structure settled on another way than in r²SCAN+rVV10, so its top (31.6 meV per formula unit) isn't counted as this route's barrier. In r²SCAN+rVV10 the band by the tetragonal structure turns sharply at its highest image, which thus wasn't climbing when the band ended. So that barrier is only that image's height, and may be no saddle's.", "r²SCAN+rVV10": 36.0, "HSE06": 30.4}]}, {"quantity": "the barrier to uniform reversal across the cation planes, in meV per formula unit", "methods_and_checks": ["DFT, from structures that the learned potential PET-MAD proposed. Each semilocal functional has its own relaxations, and any other method is a single point on those of r²SCAN+rVV10. A film is a bulk cell, strained from its own composition's stress-free polar phase. A barrier is its top over the starting state, so it leaves out the larger climb from any lower structure on the way. Barriers have no measured values. The nearest checks against measurements follow, for r²SCAN+rVV10. The steepest slope of a uniform reversal's energy against its polarisation, on the route where it's least, against the coercive fields along c of (111) HfO2 films with Ce, Y or Zr: 7.7 times as large on 5 values (mark 50%). This missed our marks. Films switch by nuclei and moving walls."], "members": [{"member": "-2%", "r²SCAN+rVV10": 116.5, "r²SCAN": 123.8, "PBEsol": 119.2, "LDA": 122.7, "HSE06": 140.7}, {"member": "0%", "r²SCAN+rVV10": 127.6, "r²SCAN": 139.2, "PBEsol": 130.6, "LDA": 128.5, "HSE06": 157.7}, {"member": "2%", "r²SCAN+rVV10": 135.1, "r²SCAN": 152.8, "PBEsol": 136.8, "LDA": 125.8, "HSE06": 173.4}], "agreement": {"margin": 2.0, "all methods": {"on_each_member's_sign": {"agree": 3, "disagree": 0}, "on_each_pair's_order": {"agree": 2, "disagree": 1}}, "r²SCAN against r²SCAN+rVV10": {"on_each_member's_sign": {"agree": 3, "disagree": 0}, "on_each_pair's_order": {"agree": 3, "disagree": 0}, "mean_difference": 12.2, "mean_absolute_difference_as_percent_of_the_mean_size": 9.7, "mean_absolute_difference_in_changes_between_members_as_percent_of_their_mean_size": 55.9}, "PBEsol against r²SCAN+rVV10": {"on_each_member's_sign": {"agree": 3, "disagree": 0}, "on_each_pair's_order": {"agree": 3, "disagree": 0}, "mean_difference": 2.47, "mean_absolute_difference_as_percent_of_the_mean_size": 2.0, "mean_absolute_difference_in_changes_between_members_as_percent_of_their_mean_size": 7.0}, "LDA against r²SCAN+rVV10": {"on_each_member's_sign": {"agree": 3, "disagree": 0}, "on_each_pair's_order": {"agree": 2, "disagree": 1}, "mean_difference": -0.733, "mean_absolute_difference_as_percent_of_the_mean_size": 4.3, "mean_absolute_difference_in_changes_between_members_as_percent_of_their_mean_size": 83.3}, "HSE06 against r²SCAN+rVV10": {"on_each_member's_sign": {"agree": 3, "disagree": 0}, "on_each_pair's_order": {"agree": 3, "disagree": 0}, "mean_difference": 30.9, "mean_absolute_difference_as_percent_of_the_mean_size": 24.4, "mean_absolute_difference_in_changes_between_members_as_percent_of_their_mean_size": 75.8}}}, {"quantity": "the barrier on the lowest free path found, in meV per formula unit", "methods_and_checks": ["DFT, from structures that the learned potential PET-MAD proposed. Each semilocal functional has its own relaxations, and any other method is a single point on those of r²SCAN+rVV10. A film is a bulk cell, strained from its own composition's stress-free polar phase. A barrier is its top over the starting state, so it leaves out the larger climb from any lower structure on the way. On a free path the rows of atoms needn't reverse in step, so its barrier depends on the cell's size. The main method is r²SCAN+rVV10. The other methods have only the saddle that is highest in the main one. Barriers have no measured values. The nearest checks against measurements follow, for r²SCAN+rVV10. The steepest slope of a uniform reversal's energy against its polarisation, on the route where it's least, against the coercive fields along c of (111) HfO2 films with Ce, Y or Zr: 7.7 times as large on 5 values (mark 50%). This missed our marks. Films switch by nuclei and moving walls."], "members": [{"member": "-2%", "r²SCAN+rVV10": 27.3, "r²SCAN": 32.4, "PBEsol": 29.7, "LDA": 29.7}, {"member": "0%", "r²SCAN+rVV10": 25.0, "r²SCAN": 22.1, "PBEsol": 22.7, "LDA": 24.0, "HSE06": 19.6}, {"member": "2%", "note": "No value, for a reason that its own record gives."}]}, {"quantity": "the polarisation that reverses by the tetragonal structure, in μC/cm²", "methods_and_checks": ["DFT, from structures that the learned potential PET-MAD proposed. Each semilocal functional has its own relaxations, and any other method is a single point on those of r²SCAN+rVV10. A film is a bulk cell, strained from its own composition's stress-free polar phase. The nearest checks against measurements follow, for r²SCAN+rVV10. The polarisation by the tetragonal route, against spontaneous ones inferred from Y-doped HfO2 films: 12% off on 3 values (mark 20%). This met our marks. That polarisation, against √3 times the remanent one of (111) HfO2 films with Ce, Y or Zr: 2.1 times as large on 5 values (mark 20%); the changes are 46% off; 2 of 2 go the right way. This missed our marks. A remanent value counts only the part of a film that is polar and switches."], "members": [{"member": "-2%", "note": "Its own record lists a doubt. In LDA, the reversed state of the route by the tetragonal structure relaxed to a structure nearer to the tetragonal phase.", "r²SCAN+rVV10": 51.1, "r²SCAN": 50.4, "PBEsol": 50.3}, {"member": "0%", "r²SCAN+rVV10": 46.6, "r²SCAN": 44.7, "PBEsol": 47.4, "LDA": 48.2}, {"member": "2%", "r²SCAN+rVV10": 39.2, "r²SCAN": 35.8, "PBEsol": 40.6, "LDA": 44.1}], "agreement": {"margin": 0.3, "all methods": {"on_each_member's_sign": {"agree": 3, "disagree": 0}, "on_each_pair's_order": {"agree": 3, "disagree": 0}}, "r²SCAN against r²SCAN+rVV10": {"on_each_member's_sign": {"agree": 3, "disagree": 0}, "on_each_pair's_order": {"agree": 3, "disagree": 0}, "mean_difference": -2.0, "mean_absolute_difference_as_percent_of_the_mean_size": 4.4, "mean_absolute_difference_in_changes_between_members_as_percent_of_their_mean_size": 22.7}, "PBEsol against r²SCAN+rVV10": {"on_each_member's_sign": {"agree": 3, "disagree": 0}, "on_each_pair's_order": {"agree": 3, "disagree": 0}, "mean_difference": 0.467, "mean_absolute_difference_as_percent_of_the_mean_size": 2.2, "mean_absolute_difference_in_changes_between_members_as_percent_of_their_mean_size": 18.5}, "LDA against r²SCAN+rVV10": {"on_each_member's_sign": {"agree": 2, "disagree": 0}, "on_each_pair's_order": {"agree": 1, "disagree": 0}, "mean_difference": 3.25, "mean_absolute_difference_as_percent_of_the_mean_size": 7.6, "mean_absolute_difference_in_changes_between_members_as_percent_of_their_mean_size": 44.6}}}, {"quantity": "the polarisation that reverses across the cation planes, in μC/cm²", "methods_and_checks": ["DFT, from structures that the learned potential PET-MAD proposed. Each semilocal functional has its own relaxations, and any other method is a single point on those of r²SCAN+rVV10. A film is a bulk cell, strained from its own composition's stress-free polar phase. The nearest checks against measurements follow, for r²SCAN+rVV10. The polarisation by the tetragonal route, against spontaneous ones inferred from Y-doped HfO2 films: 12% off on 3 values (mark 20%). This met our marks. That polarisation, against √3 times the remanent one of (111) HfO2 films with Ce, Y or Zr: 2.1 times as large on 5 values (mark 20%); the changes are 46% off; 2 of 2 go the right way. This missed our marks. A remanent value counts only the part of a film that is polar and switches."], "members": [{"member": "-2%", "r²SCAN+rVV10": 64.1, "r²SCAN": 65.4, "PBEsol": 65.1, "LDA": 66.3}, {"member": "0%", "r²SCAN+rVV10": 65.8, "r²SCAN": 67.5, "PBEsol": 66.2, "LDA": 66.1}, {"member": "2%", "r²SCAN+rVV10": 69.1, "r²SCAN": 71.8, "PBEsol": 68.9, "LDA": 67.0}], "agreement": {"margin": 0.3, "all methods": {"on_each_member's_sign": {"agree": 3, "disagree": 0}, "on_each_pair's_order": {"agree": 2, "disagree": 0, "too_close_to_tell": 1}}, "r²SCAN against r²SCAN+rVV10": {"on_each_member's_sign": {"agree": 3, "disagree": 0}, "on_each_pair's_order": {"agree": 3, "disagree": 0}, "mean_difference": 1.9, "mean_absolute_difference_as_percent_of_the_mean_size": 2.9, "mean_absolute_difference_in_changes_between_members_as_percent_of_their_mean_size": 28.0}, "PBEsol against r²SCAN+rVV10": {"on_each_member's_sign": {"agree": 3, "disagree": 0}, "on_each_pair's_order": {"agree": 3, "disagree": 0}, "mean_difference": 0.4, "mean_absolute_difference_as_percent_of_the_mean_size": 0.8, "mean_absolute_difference_in_changes_between_members_as_percent_of_their_mean_size": 24.0}, "LDA against r²SCAN+rVV10": {"on_each_member's_sign": {"agree": 3, "disagree": 0}, "on_each_pair's_order": {"agree": 2, "disagree": 0, "too_close_to_tell": 1}, "mean_difference": 0.133, "mean_absolute_difference_as_percent_of_the_mean_size": 2.3, "mean_absolute_difference_in_changes_between_members_as_percent_of_their_mean_size": 86.0}}}]}